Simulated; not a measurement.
{"formula": "Ba2SnF8", "space_group": "C2/m", "property": "band gap", "method": {"name": "HSE06, without phonons or spin–orbit coupling, but for the values that name the coupling", "program": "dft"}, "notes": ["The change that spin–orbit coupling makes to the gap is from HSE06 made self-consistent with it.", "Coordinates of k are in the reciprocal axes of the conventional cell."], "values": {"band_gap_eV": 6.73, "gap_type": "direct", "valence_top_at": "Γ", "conduction_bottom_at": "Γ", "least_direct_gap_eV": 6.73, "band_gap_with_spin_orbit_eV": 6.71, "least_direct_gap_with_spin_orbit_eV": 6.71}, "structure": {"cell": {"a": 10.735, "b": 8.048, "c": 4.952, "beta": 109.13}, "sites": [["Ba", "4i", 0.3363, 0, 0.6409], ["Sn", "2a", 0, 0, 0], ["F", "4i", 0.1121, 0, 0.7611], ["F", "4i", 0.4111, 0, 0.1928], ["F", "8j", 0.1197, 0.1707, 0.2442]], "relaxed_in": "r²SCAN", "starting_structure": "a calculated one from the Alexandria database"}, "ground_state": {"method": "r²SCAN", "program": "dft", "energy_above_hull_meV_per_atom": 35, "band_gap_eV": 5.4, "band_gap_with_spin_orbit_eV": 5.39, "magnetic_order": "none"}, "notes_on_the_results": {"notes": ["The valence bands are as high at the zone-boundary point k = (0.5, 0.5, 0), to within 0.01 eV."], "on_the_method": {"known_error": "In our tests on 19 halides to which it gave over 6 eV, HSE06 was 2 eV narrower than the measured gap on average."}}, "run_times": {"this_property": ["HSE06 single point with band energies, 2 runs (11 atoms): 12 s (24 k-points, bands at 1 k-point) and 25 s (36 k-points, bands at 4 k-points) on 16 vCPUs (AMD EPYC).", "HSE06+SOC single point with band energies (11 atoms, 24 k-points, bands at 1 k-point): 1.9 min on 16 vCPUs (AMD EPYC).", "Together these used 41 vCPU-minutes."]}}